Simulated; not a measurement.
{"formula": "K2InVBr6", "space_group": "P-1", "property": "band gap", "method": {"name": "HSE06, without phonons or spin–orbit coupling", "program": "dft", "known_error": "In our tests on 44 magnetic insulators of 3d metals, HSE06 missed the measured gap, mostly an edge of absorption, by 0.7 eV on average, and was usually too wide."}, "notes": ["Whether the gap is direct is judged in the zone of the magnetic cell, which is twice as large as the crystal's primitive cell and folds its bands.", "HSE06 can hold up moments and open a false gap in a compound that is really a metal, as many with one d electron or a mixed valence are.", "HSE06 with spin–orbit coupling isn't set up here for magnets.", "Spin–orbit coupling, which is left out, may change this gap.", "The remaining notes are on the crystal's structure and ground state.", "r²SCAN+U+rVV10 can choose the wrong magnetic order, or give one to a crystal that really has none.", "With a U, an order of the d orbitals can distort a crystal far more than it really does."], "caution": "The crystal's structure or ground state is in some doubt; see the notes after the results.", "values": {"band_gap_eV": 1.17, "gap_type": "indirect, but nearly direct", "least_direct_gap_eV": 1.19, "band_gap_with_spin_orbit_eV": null, "sizes_of_the_largest_moments_within_atomic_spheres_μB": {"V": 1.88}}, "structure": {"cell": {"a": 7.178, "b": 7.531, "c": 7.838, "alpha": 93.64, "beta": 116.57, "gamma": 116.34}, "sites": [["K", "2i", 0.465, 0.2216, 0.7254], ["In", "1a", 0, 0, 0], ["V", "1g", 0, 0.5, 0.5], ["Br", "2i", 0.0602, 0.7898, 0.3288], ["Br", "2i", 0.1668, 0.3645, 0.339], ["Br", "2i", 0.4347, 0.7505, 0.8118]], "relaxed_in": "r²SCAN+U+rVV10 (U = 1 eV on V)", "starting_structure": "a calculated one from the Alexandria database"}, "ground_state": {"method": "r²SCAN+U+rVV10", "program": "dft", "energy_above_hull_meV_per_atom": 122, "band_gap_eV": 0.3, "magnetic_order": "antiferromagnetic"}, "notes_on_the_results": {"notes": ["The remaining notes are on the crystal's structure and ground state.", "The crystal's relaxation began in space group R3 with 10 atoms in the primitive cell, and didn't keep that symmetry."]}, "run_times": {"this_property": ["HSE06 single point with band energies (20 atoms, 12 k-points, bands at 7 k-points, spin-polarised): 77 s on 32 vCPUs (Intel Xeon)."]}}